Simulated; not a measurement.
{"material": "amorphous TiO₂ on 3C-SiC", "family": "amorphous insulators on silicon, germanium and other cubic channels", "design": {"channel": "3C-SiC", "host": "Ti", "guest": null, "share": 0.4, "nitrogen": 0}, "what": "one periodic stack of amorphous TiO₂ and 3C-SiC(001), with two interfaces", "formula": "Ti28C60O76Si70", "method": "A stack is periodic, with two abrupt interfaces on 3C-SiC(001), and has no native oxide, interlayer, hydrogen or fixed charge. Both of the channel's faces end in Si. The insulator has just enough extra anions to take the electrons of the faces' cut bonds. The insulator was melted and quenched between the faces by the learned potential PET-MAD, with every mass set to 25 u, under restraints that keep the channel whole, its back bonds free of anions, the anions apart and the film unpolarised. Then r²SCAN relaxed it for up to about eight steps at one k-point, with the channel's inner planes held, and lined up the two sides by the potentials at their atoms. The insulator's edges are medians over 6 cells of the glass alone, which PET-MAD quenched and r²SCAN relaxed. They are from PBE0 with 1/ε∞ of exact exchange, in one snapshot of PET-MAD's zero-point and 300 K vibrations. The channel's edges are HSE06's at r²SCAN's lattice, with the valence edge raised as spin–orbit coupling raises r²SCAN's. The code is our DFT code, but for the channel's lattice and spin–orbit shift and the glass's ε∞, which are VASP's.", "check_against_measurements": {"summary": "This method failed its check, against internal photoemission from one group on 12 channels and photoemission from seven groups on silicon. Between channels, a change in the insulator's conduction edge over the channel's valence edge was 0.68 eV off (root mean square), where 0.5 was allowed and predicting no change gives 0.70. A change of insulator was 0.69 eV off for electrons, against 0.64, and 0.87 for holes, against 0.92. Without silica, both were about twice as far off as predicting no change. Against internal photoemission, the conduction edges of insulators other than silica lay 0.5 eV too low on silicon, on average, and 0.5 eV too high on germanium. Barriers for holes were 0.7 eV too high on average, and Al₂O₃'s and HfO₂'s on silicon 0.9 to 2.3 eV too high. Nine of the alloy channels weren't compared, SiGe among them. The channel's gap, which the barrier for electrons subtracts, is unchecked, as are the density, the permittivity and the bonds.", "properties": {}}, "caveats": ["The potential feels no long-range field, and it sets where the ions near the interface end up, and so the interface's dipole. Melting eight pairs again in r²SCAN moved their mean barriers by up to 0.7 eV, and the standard errors leave that out.", "A stack has a gap if r²SCAN gives it over 0.3 eV at its one k-point. The others are averaged in, and the mean is unsound if they are the majority.", "By our own rule, a cell is partly crystallised if its cations' strongest Bragg peak is over half a perfect crystal's. Glassy ones have 0.15 to 0.4 of it, and some lie between.", "The hybrid's gaps of these glasses can miss those of real films by about 2 eV either way. Silica's is 9.9 eV against a measured 8.9 (Afanas'ev and Stesmans, 2000)."], "this_stack": {"electron_barrier_ev": 1.152, "hole_barrier_ev": 1.287, "r2scan_gap_at_one_k_point_ev": 2.302}, "mean_of_all_stacks": {"electron_barrier_ev": 0.637, "hole_barrier_ev": 1.802, "percent_with_a_gap": 90.0}, "partly_crystallised": false, "strongest_bragg_peak_of_the_cations": 0.261, "mean_atom_of_the_channel_faces": {"bonds_to_insulator_anions": 2.0, "bonds_to_insulator_cations": 0.0, "bonds_along_the_face": 0.0, "share_with_under_four_bonds": 0.0}, "largest_force_left_ev_angstrom": 0.064, "quench_ps": 14.7, "structure_from_learned_potential": {"lattice_angstrom": [[8.708, 4.354, 0.0], [-4.354, 8.708, 0.0], [0.0, 0.0, 32.139]], "sites_fractional": [["Si", 0.0064, 0.005, 0.4037], ["Si", 0.2951, 0.098, 0.4038], ["Si", 0.225, 0.4123, 0.4115], ["Si", 0.5128, 0.5066, 0.4014], ["Si", 0.3728, 0.7839, 0.4055], ["Si", 0.7152, 0.9261, 0.4128], ["Si", 0.5851, 0.199, 0.3997], ["Si", 0.8698, 0.2897, 0.4089], ["Si", 0.7975, 0.6023, 0.4049], ["Si", 0.0817, 0.697, 0.4038], ["C", 0.2468, 0.2556, 0.3744], ["C", 0.3471, 0.9441, 0.3731], ["C", 0.4461, 0.6516, 0.3703], ["C", 0.5472, 0.3527, 0.3687], ["C", 0.6498, 0.0493, 0.3712], ["C", 0.7447, 0.7596, 0.3757], ["C", 0.8483, 0.4473, 0.3737], ["C", 0.9451, 0.1541, 0.3726], ["C", 0.0468, 0.8507, 0.3709], ["C", 0.1488, 0.5461, 0.3742], ["Si", 0.0969, 0.2046, 0.3396], ["Si", 0.1977, 0.8984, 0.3378], ["Si", 0.2969, 0.5981, 0.3379], ["Si", 0.3958, 0.3013, 0.3377], ["Si", 0.4994, 0.9957, 0.3388], ["Si", 0.5995, 0.7055, 0.3393], ["Si", 0.7011, 0.3999, 0.3375], ["Si", 0.7992, 0.0998, 0.3378], ["Si", 0.895, 0.8019, 0.3389], ["Si", 0.9992, 0.4955, 0.3396], ["C", 0.15, 0.05, 0.3048], ["C", 0.45, 0.15, 0.3048], ["C", 0.35, 0.45, 0.3048], ["C", 0.65, 0.55, 0.3048], ["C", 0.55, 0.85, 0.3048], ["C", 0.85, 0.95, 0.3048], ["C", 0.75, 0.25, 0.3048], ["C", 0.05, 0.35, 0.3048], ["C", 0.95, 0.65, 0.3048], ["C", 0.25, 0.75, 0.3048], ["Si", 0.0, 0.0, 0.271], ["Si", 0.3, 0.1, 0.271], ["Si", 0.2, 0.4, 0.271], ["Si", 0.5, 0.5, 0.271], ["Si", 0.4, 0.8, 0.271], ["Si", 0.7, 0.9, 0.271], ["Si", 0.6, 0.2, 0.271], ["Si", 0.9, 0.3, 0.271], ["Si", 0.8, 0.6, 0.271], ["Si", 0.1, 0.7, 0.271], ["C", 0.25, 0.25, 0.2371], ["C", 0.35, 0.95, 0.2371], ["C", 0.45, 0.65, 0.2371], ["C", 0.55, 0.35, 0.2371], ["C", 0.65, 0.05, 0.2371], ["C", 0.75, 0.75, 0.2371], ["C", 0.85, 0.45, 0.2371], ["C", 0.95, 0.15, 0.2371], ["C", 0.05, 0.85, 0.2371], ["C", 0.15, 0.55, 0.2371], ["Si", 0.1, 0.2, 0.2032], ["Si", 0.2, 0.9, 0.2032], ["Si", 0.3, 0.6, 0.2032], ["Si", 0.4, 0.3, 0.2032], ["Si", 0.5, 1.0, 0.2032], ["Si", 0.6, 0.7, 0.2032], ["Si", 0.7, 0.4, 0.2032], ["Si", 0.8, 0.1, 0.2032], ["Si", 0.9, 0.8, 0.2032], ["Si", 1.0, 0.5, 0.2032], ["C", 0.15, 0.05, 0.1693], ["C", 0.45, 0.15, 0.1693], ["C", 0.35, 0.45, 0.1693], ["C", 0.65, 0.55, 0.1693], ["C", 0.55, 0.85, 0.1693], ["C", 0.85, 0.95, 0.1693], ["C", 0.75, 0.25, 0.1693], ["C", 0.05, 0.35, 0.1693], ["C", 0.95, 0.65, 0.1693], ["C", 0.25, 0.75, 0.1693], ["Si", 0.0, 0.0, 0.1355], ["Si", 0.3, 0.1, 0.1355], ["Si", 0.2, 0.4, 0.1355], ["Si", 0.5, 0.5, 0.1355], ["Si", 0.4, 0.8, 0.1355], ["Si", 0.7, 0.9, 0.1355], ["Si", 0.6, 0.2, 0.1355], ["Si", 0.9, 0.3, 0.1355], ["Si", 0.8, 0.6, 0.1355], ["Si", 0.1, 0.7, 0.1355], ["C", 0.25, 0.25, 0.1016], ["C", 0.35, 0.95, 0.1016], ["C", 0.45, 0.65, 0.1016], ["C", 0.55, 0.35, 0.1016], ["C", 0.65, 0.05, 0.1016], ["C", 0.75, 0.75, 0.1016], ["C", 0.85, 0.45, 0.1016], ["C", 0.95, 0.15, 0.1016], ["C", 0.05, 0.85, 0.1016], ["C", 0.15, 0.55, 0.1016], ["Si", 0.1017, 0.1972, 0.0683], ["Si", 0.2001, 0.8992, 0.0678], ["Si", 0.2995, 0.6014, 0.0678], ["Si", 0.398, 0.3036, 0.0683], ["Si", 0.4993, 0.0035, 0.0677], ["Si", 0.6037, 0.7033, 0.066], ["Si", 0.7007, 0.4019, 0.0684], ["Si", 0.7993, 0.0995, 0.0684], ["Si", 0.8957, 0.7971, 0.0658], ["Si", 0.9996, 0.4976, 0.0672], ["C", 0.1504, 0.0478, 0.0337], ["C", 0.4466, 0.1563, 0.0347], ["C", 0.3493, 0.4532, 0.0337], ["C", 0.6534, 0.55, 0.0323], ["C", 0.5523, 0.8574, 0.0315], ["C", 0.8458, 0.9512, 0.0324], ["C", 0.7501, 0.251, 0.0357], ["C", 0.0532, 0.3448, 0.0345], ["C", 0.9453, 0.6437, 0.0304], ["C", 0.2496, 0.7503, 0.0333], ["Si", 0.0016, 0.9926, 0.0008], ["Si", 0.2997, 0.1022, 0.0008], ["Si", 0.2002, 0.3989, 0.0008], ["Si", 0.498, 0.5088, 0.0008], ["Si", 0.3991, 0.8051, 0.0003], ["Si", 0.6896, 0.9399, 0.9969], ["Si", 0.5934, 0.222, 0.003], ["Si", 0.9063, 0.28, 0.0028], ["Si", 0.8056, 0.5619, 0.9948], ["Si", 0.1003, 0.6961, 0.0], ["O", 0.9531, 0.2937, 0.4512], ["O", 0.8989, 0.3061, 0.5477], ["O", 0.1624, 0.4045, 0.72], ["Ti", 0.6212, 0.4844, 0.7595], ["Ti", 0.3215, 0.4022, 0.5048], ["Ti", 0.241, 0.4588, 0.6135], ["O", 0.1372, 0.6632, 0.7472], ["O", 0.0906, 0.8622, 0.6734], ["O", 0.86, 0.821, 0.7252], ["O", 0.3809, 0.6545, 0.6039], ["O", 0.6336, 0.3683, 0.5632], ["O", 0.0309, 0.4966, 0.5268], ["O", 0.3323, 0.7249, 0.69], ["O", 0.0983, 0.8714, 0.8185], ["O", 0.6804, 0.3102, 0.7618], ["O", 0.6078, 0.5516, 0.8114], ["Ti", 0.0275, 0.3168, 0.5045], ["Ti", 0.775, 0.5611, 0.6625], ["O", 0.863, 0.4139, 0.976], ["O", 0.3495, 0.954, 0.9767], ["O", 0.3493, 0.7123, 0.8151], ["Ti", 0.4493, 0.0317, 0.6007], ["O", 0.7231, 0.8756, 0.9523], ["Ti", 0.3219, 0.7877, 0.4924], ["O", 0.8791, 0.7896, 0.8807], ["Ti", 0.8285, 0.1137, 0.5457], ["O", 0.4444, 0.1472, 0.4247], ["O", 0.8723, 0.9588, 0.4302], ["Ti", 0.1863, 0.0423, 0.5281], ["O", 0.112, 0.5964, 0.6033], ["Ti", 0.4612, 0.6124, 0.5522], ["O", 0.6247, 0.9597, 0.4536], ["O", 0.3807, 0.4584, 0.4281], ["O", 0.0622, 0.8337, 0.5881], ["Ti", 0.4595, 0.7465, 0.6469], ["O", 0.5761, 0.8683, 0.6087], ["Ti", 0.2492, 0.9359, 0.6925], ["O", 0.45, 0.6566, 0.9767], ["O", 0.6519, 0.5511, 0.4267], ["Ti", 0.5326, 0.7178, 0.8217], ["O", 0.2724, 0.0431, 0.5764], ["O", 0.527, 0.0385, 0.5473], ["Ti", 0.7482, 0.2321, 0.7146], ["O", 0.3832, 0.9377, 0.6505], ["O", 0.8997, 0.6765, 0.7947], ["Ti", 0.1039, 0.2695, 0.6862], ["Ti", 0.673, 0.2908, 0.6161], ["O", 0.7141, 0.2521, 0.4272], ["O", 0.7896, 0.9321, 0.5505], ["Ti", 0.7312, 0.7524, 0.9116], ["O", 0.8912, 0.6838, 0.5493], ["O", 0.3347, 0.9977, 0.4902], ["O", 0.6375, 0.0881, 0.9766], ["O", 0.7663, 0.4734, 0.4989], ["Ti", 0.9216, 0.8269, 0.8266], ["O", 0.262, 0.6188, 0.516], ["O", 0.7032, 0.1709, 0.5051], ["O", 0.3349, 0.4726, 0.6616], ["O", 0.5463, 0.3629, 0.9768], ["O", 0.8203, 0.9639, 0.8014], ["O", 0.7576, 0.6175, 0.9499], ["O", 0.5905, 0.8168, 0.7763], ["O", 0.5072, 0.1936, 0.6198], ["Ti", 0.5225, 0.068, 0.494], ["Ti", 0.0224, 0.7449, 0.6357], ["O", 0.2502, 0.2505, 0.9769], ["O", 0.15, 0.0528, 0.4278], ["O", 0.9997, 0.097, 0.5196], ["O", 0.1512, 0.5472, 0.9766], ["Ti", 0.6274, 0.3544, 0.5083], ["O", 0.2189, 0.7468, 0.4294], ["O", 0.9533, 0.1385, 0.9768], ["O", 0.4561, 0.2572, 0.4941], ["Ti", 0.8353, 0.4979, 0.5516], ["Ti", 0.7314, 0.7934, 0.5823], ["O", 0.4458, 0.5037, 0.7409], ["O", 0.4542, 0.7855, 0.5307], ["O", 0.6077, 0.6465, 0.6632], ["O", 0.6853, 0.3501, 0.6732], ["O", 0.2803, 0.9203, 0.7491], ["O", 0.1735, 0.4075, 0.4598], ["O", 0.6473, 0.6321, 0.5636], ["O", 0.1433, 0.8464, 0.5135], ["O", 0.0505, 0.8455, 0.9768], ["Ti", 0.0821, 0.693, 0.548], ["O", 0.206, 0.1169, 0.6912], ["O", 0.4527, 0.7736, 0.4484], ["Ti", 0.2912, 0.5427, 0.7127], ["O", 0.2024, 0.2451, 0.5178], ["O", 0.7674, 0.5533, 0.7273], ["Ti", 0.218, 0.7913, 0.7831], ["O", 0.5896, 0.7594, 0.8742], ["O", 0.9421, 0.6489, 0.4293], ["Ti", 0.7299, 0.9181, 0.7545], ["O", 0.7816, 0.1546, 0.6025], ["O", 0.9281, 0.2308, 0.704], ["O", 0.3374, 0.4283, 0.5634], ["O", 0.8018, 0.4661, 0.6135], ["O", 0.6835, 0.0578, 0.7196], ["O", 0.1263, 0.3245, 0.6314], ["Ti", 0.9356, 0.6591, 0.7372], ["O", 0.83, 0.7442, 0.6298], ["O", 0.4909, 0.501, 0.503], ["O", 0.9615, 0.5999, 0.6792]]}, "structure_after_r2scan": {"lattice_angstrom": [[8.708, 4.354, 0.0], [-4.354, 8.708, 0.0], [0.0, 0.0, 32.139]], "sites_fractional": [["Si", 0.0102, 0.0041, 0.404], ["Si", 0.2986, 0.097, 0.404], ["Si", 0.2311, 0.4071, 0.4121], ["Si", 0.5162, 0.507, 0.4021], ["Si", 0.3755, 0.7828, 0.4058], ["Si", 0.7209, 0.9225, 0.4118], ["Si", 0.588, 0.1992, 0.4006], ["Si", 0.8741, 0.2885, 0.4095], ["Si", 0.8006, 0.6017, 0.4053], ["Si", 0.0857, 0.6963, 0.4044], ["C", 0.2502, 0.2544, 0.3744], ["C", 0.3495, 0.9431, 0.3734], ["C", 0.4482, 0.6508, 0.3706], ["C", 0.5492, 0.3525, 0.3695], ["C", 0.652, 0.0491, 0.3718], ["C", 0.7474, 0.7587, 0.3757], ["C", 0.8501, 0.4462, 0.3742], ["C", 0.9477, 0.1532, 0.3729], ["C", 0.0497, 0.8496, 0.3714], ["C", 0.1513, 0.5438, 0.3753], ["Si", 0.0987, 0.2044, 0.3397], ["Si", 0.1994, 0.8981, 0.3381], ["Si", 0.2984, 0.5976, 0.3383], ["Si", 0.3981, 0.3015, 0.338], ["Si", 0.5012, 0.996, 0.3391], ["Si", 0.6005, 0.705, 0.3393], ["Si", 0.7022, 0.3996, 0.338], ["Si", 0.8006, 0.1001, 0.3381], ["Si", 0.8972, 0.802, 0.339], ["Si", 0.0007, 0.4952, 0.3401], ["C", 0.15, 0.05, 0.3048], ["C", 0.45, 0.15, 0.3048], ["C", 0.35, 0.45, 0.3048], ["C", 0.65, 0.55, 0.3048], ["C", 0.55, 0.85, 0.3048], ["C", 0.85, 0.95, 0.3048], ["C", 0.75, 0.25, 0.3048], ["C", 0.05, 0.35, 0.3048], ["C", 0.95, 0.65, 0.3048], ["C", 0.25, 0.75, 0.3048], ["Si", 0.0, 0.0, 0.271], ["Si", 0.3, 0.1, 0.271], ["Si", 0.2, 0.4, 0.271], ["Si", 0.5, 0.5, 0.271], ["Si", 0.4, 0.8, 0.271], ["Si", 0.7, 0.9, 0.271], ["Si", 0.6, 0.2, 0.271], ["Si", 0.9, 0.3, 0.271], ["Si", 0.8, 0.6, 0.271], ["Si", 0.1, 0.7, 0.271], ["C", 0.25, 0.25, 0.2371], ["C", 0.35, 0.95, 0.2371], ["C", 0.45, 0.65, 0.2371], ["C", 0.55, 0.35, 0.2371], ["C", 0.65, 0.05, 0.2371], ["C", 0.75, 0.75, 0.2371], ["C", 0.85, 0.45, 0.2371], ["C", 0.95, 0.15, 0.2371], ["C", 0.05, 0.85, 0.2371], ["C", 0.15, 0.55, 0.2371], ["Si", 0.1, 0.2, 0.2032], ["Si", 0.2, 0.9, 0.2032], ["Si", 0.3, 0.6, 0.2032], ["Si", 0.4, 0.3, 0.2032], ["Si", 0.5, 1.0, 0.2032], ["Si", 0.6, 0.7, 0.2032], ["Si", 0.7, 0.4, 0.2032], ["Si", 0.8, 0.1, 0.2032], ["Si", 0.9, 0.8, 0.2032], ["Si", 1.0, 0.5, 0.2032], ["C", 0.15, 0.05, 0.1693], ["C", 0.45, 0.15, 0.1693], ["C", 0.35, 0.45, 0.1693], ["C", 0.65, 0.55, 0.1693], ["C", 0.55, 0.85, 0.1693], ["C", 0.85, 0.95, 0.1693], ["C", 0.75, 0.25, 0.1693], ["C", 0.05, 0.35, 0.1693], ["C", 0.95, 0.65, 0.1693], ["C", 0.25, 0.75, 0.1693], ["Si", 0.0, 0.0, 0.1355], ["Si", 0.3, 0.1, 0.1355], ["Si", 0.2, 0.4, 0.1355], ["Si", 0.5, 0.5, 0.1355], ["Si", 0.4, 0.8, 0.1355], ["Si", 0.7, 0.9, 0.1355], ["Si", 0.6, 0.2, 0.1355], ["Si", 0.9, 0.3, 0.1355], ["Si", 0.8, 0.6, 0.1355], ["Si", 0.1, 0.7, 0.1355], ["C", 0.25, 0.25, 0.1016], ["C", 0.35, 0.95, 0.1016], ["C", 0.45, 0.65, 0.1016], ["C", 0.55, 0.35, 0.1016], ["C", 0.65, 0.05, 0.1016], ["C", 0.75, 0.75, 0.1016], ["C", 0.85, 0.45, 0.1016], ["C", 0.95, 0.15, 0.1016], ["C", 0.05, 0.85, 0.1016], ["C", 0.15, 0.55, 0.1016], ["Si", 0.1018, 0.1974, 0.0683], ["Si", 0.2002, 0.8991, 0.0678], ["Si", 0.2998, 0.6011, 0.0678], ["Si", 0.3981, 0.3029, 0.0683], ["Si", 0.5002, 0.0028, 0.0673], ["Si", 0.6039, 0.7028, 0.066], ["Si", 0.7008, 0.4011, 0.0683], ["Si", 0.7992, 0.0992, 0.0684], ["Si", 0.8961, 0.7974, 0.0661], ["Si", 0.9997, 0.4975, 0.0673], ["C", 0.1505, 0.0478, 0.0341], ["C", 0.4468, 0.1555, 0.0349], ["C", 0.3494, 0.4525, 0.0341], ["C", 0.6535, 0.5496, 0.0328], ["C", 0.5545, 0.8562, 0.0311], ["C", 0.8465, 0.9509, 0.033], ["C", 0.7499, 0.2502, 0.0358], ["C", 0.053, 0.3449, 0.0349], ["C", 0.9456, 0.644, 0.0312], ["C", 0.25, 0.7501, 0.0337], ["Si", 0.0015, 0.9929, 0.0014], ["Si", 0.2997, 0.1019, 0.0014], ["Si", 0.2002, 0.3984, 0.0014], ["Si", 0.4983, 0.5077, 0.0014], ["Si", 0.3995, 0.8044, 0.0007], ["Si", 0.6938, 0.9385, 0.9965], ["Si", 0.5936, 0.22, 0.0033], ["Si", 0.906, 0.2807, 0.0033], ["Si", 0.8064, 0.5626, 0.9963], ["Si", 0.1005, 0.6959, 0.0008], ["O", 0.9592, 0.2913, 0.4519], ["O", 0.9178, 0.2874, 0.5458], ["O", 0.2139, 0.3766, 0.7241], ["Ti", 0.6725, 0.4529, 0.7614], ["Ti", 0.3436, 0.3875, 0.5059], ["Ti", 0.2783, 0.4332, 0.6152], ["O", 0.1867, 0.6321, 0.749], ["O", 0.1378, 0.8334, 0.6769], ["O", 0.9172, 0.7884, 0.7277], ["O", 0.4206, 0.6317, 0.6063], ["O", 0.6584, 0.3513, 0.5645], ["O", 0.0569, 0.4739, 0.5287], ["O", 0.3831, 0.6984, 0.6933], ["O", 0.1507, 0.8319, 0.8233], ["O", 0.7301, 0.2779, 0.7634], ["O", 0.662, 0.5226, 0.8132], ["Ti", 0.0513, 0.2949, 0.5033], ["Ti", 0.8187, 0.5341, 0.6637], ["O", 0.8627, 0.4153, 0.977], ["O", 0.349, 0.9534, 0.9778], ["O", 0.4038, 0.6789, 0.8144], ["Ti", 0.486, 0.008, 0.6019], ["O", 0.7438, 0.8829, 0.9516], ["Ti", 0.3418, 0.7716, 0.4941], ["O", 0.9254, 0.7649, 0.8846], ["Ti", 0.8549, 0.0949, 0.5448], ["O", 0.4469, 0.1462, 0.4254], ["O", 0.876, 0.9583, 0.4305], ["Ti", 0.2156, 0.028, 0.531], ["O", 0.1502, 0.57, 0.6052], ["Ti", 0.4961, 0.5956, 0.5531], ["O", 0.6321, 0.9485, 0.4538], ["O", 0.3849, 0.4605, 0.4297], ["O", 0.1005, 0.8075, 0.5916], ["Ti", 0.5041, 0.7222, 0.6484], ["O", 0.6184, 0.8464, 0.6113], ["Ti", 0.2951, 0.9091, 0.6953], ["O", 0.4496, 0.6552, 0.9777], ["O", 0.6556, 0.5515, 0.4274], ["Ti", 0.5863, 0.6902, 0.8206], ["O", 0.3054, 0.0232, 0.5787], ["O", 0.5597, 0.0155, 0.5488], ["Ti", 0.7985, 0.204, 0.7158], ["O", 0.4243, 0.9109, 0.6523], ["O", 0.95, 0.6403, 0.7976], ["Ti", 0.1546, 0.2453, 0.6893], ["Ti", 0.7078, 0.269, 0.6166], ["O", 0.7176, 0.2511, 0.4287], ["O", 0.8245, 0.9123, 0.5525], ["Ti", 0.7654, 0.7538, 0.9124], ["O", 0.9251, 0.6645, 0.552], ["O", 0.3564, 0.9839, 0.4931], ["O", 0.6363, 0.0853, 0.9772], ["O", 0.786, 0.4641, 0.4999], ["Ti", 0.973, 0.7899, 0.83], ["O", 0.2843, 0.5986, 0.5165], ["O", 0.7263, 0.1517, 0.5052], ["O", 0.3796, 0.446, 0.6627], ["O", 0.5467, 0.3616, 0.9778], ["O", 0.8751, 0.9284, 0.8045], ["O", 0.7591, 0.6218, 0.9516], ["O", 0.6462, 0.7843, 0.7748], ["O", 0.5431, 0.1689, 0.622], ["Ti", 0.5445, 0.0538, 0.4952], ["Ti", 0.0654, 0.7178, 0.639], ["O", 0.25, 0.2502, 0.9779], ["O", 0.1542, 0.0515, 0.4284], ["O", 0.0263, 0.0827, 0.5188], ["O", 0.1508, 0.5469, 0.9777], ["Ti", 0.6534, 0.3369, 0.5092], ["O", 0.2228, 0.7454, 0.4305], ["O", 0.953, 0.1389, 0.9779], ["O", 0.4804, 0.2418, 0.4964], ["Ti", 0.863, 0.4796, 0.5514], ["Ti", 0.7741, 0.7728, 0.5849], ["O", 0.4978, 0.473, 0.7422], ["O", 0.4759, 0.7671, 0.5326], ["O", 0.6518, 0.6188, 0.6653], ["O", 0.7336, 0.3201, 0.6743], ["O", 0.3247, 0.8933, 0.7523], ["O", 0.1908, 0.3803, 0.4611], ["O", 0.6804, 0.6178, 0.5647], ["O", 0.1699, 0.8297, 0.5176], ["O", 0.05, 0.8451, 0.9779], ["Ti", 0.1149, 0.6692, 0.5503], ["O", 0.2547, 0.0914, 0.6945], ["O", 0.4594, 0.7673, 0.4483], ["Ti", 0.343, 0.5144, 0.7141], ["O", 0.2282, 0.2298, 0.5208], ["O", 0.8157, 0.5231, 0.7293], ["Ti", 0.2668, 0.7595, 0.7852], ["O", 0.635, 0.7521, 0.872], ["O", 0.9451, 0.6485, 0.4296], ["Ti", 0.789, 0.8879, 0.7565], ["O", 0.8161, 0.1346, 0.6026], ["O", 0.9803, 0.2087, 0.7087], ["O", 0.3679, 0.4095, 0.5644], ["O", 0.8361, 0.4434, 0.6136], ["O", 0.7428, 0.0272, 0.7213], ["O", 0.1668, 0.2987, 0.634], ["Ti", 0.987, 0.6245, 0.7398], ["O", 0.8726, 0.7176, 0.633], ["O", 0.5161, 0.4848, 0.5042], ["O", 0.0075, 0.5674, 0.681]]}, "definitions": "The barrier for holes is the channel's valence edge less the insulator's, and that for electrons is the insulator's conduction edge less the channel's. By our own rule, the glass's valence edge passes over one filled level for every 20 anions, which in oxides usually puts it 0.2 to 0.7 eV under the highest, and with nitrogen can put it further. Its conduction edge passes over up to as many empty levels that are spread over fewer than ten atoms.", "run_times": ["r²SCAN and HSE06 on the channel's crystal in our DFT code (8 atoms): 9 s on 16 vCPUs (AMD EPYC).", "melt, quench and vibrations of the glass with PET-MAD, 6 runs (105 atoms): 1,273 to 3,228 s each on 4 vCPUs (AMD EPYC, Intel Xeon).", "r²SCAN relaxation of the glass in our DFT code, 6 runs (105 atoms): 143 to 1,404 s each on 16 vCPUs (AMD EPYC, Intel Xeon).", "levels of the glass in our DFT code, once with HSE06 and twice with dielectric-dependent PBE0, 6 runs (105 atoms): 282 to 732 s each on 16 vCPUs (AMD EPYC).", "melt and quench of the insulator on the channel with PET-MAD, 10 runs (234 atoms): 1,028 to 2,105 s each on 16 vCPUs (AMD EPYC, Intel Xeon).", "r²SCAN relaxation of the stack in our DFT code, 10 runs (234 atoms): 140 to 451 s each on 16 vCPUs (Intel Xeon)."]}